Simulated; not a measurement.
{"what": "the Mo 3d and O 1s XPS lines at a defect", "defect": "La in place of Mo", "place": "1.6 Å from the electrode's outer plane at interface 1", "stack": "amorphous SiO₂ between Mo(110) electrodes with 1.8 more O per nm²", "model": "The clean cell has 210 atoms and an area of 112 Å², with sides of 10.3 and 10.9 Å. It repeats the electrode and the oxide with no vacuum, so it's a shorted capacitor with two interfaces, whose outer planes of metal are 19.5 Å apart. The electrode is 5 atomic planes of bcc Mo(110). It has r²SCAN's lattice. The oxide has 2 O atoms beyond its formula for each interface. The learned potential PET-MAD melted the oxide and cooled it over 19 ps to its bulk's density, with springs that kept the electrode whole, the silica fully bonded and the layers from mixing. r²SCAN took the lowest of 2 such stacks, tried 14 local disturbances on it (none of the last round lowered it by over 0.06 eV), and relaxed its atoms and period. It is one model, and a real interface has many structures. A barrier comes from a straight line through the oxide's inner potentials, extended towards the metal, though in a glass they can bend. ", "method": "XPS binding energies by ΔSCF in VASP 6.6.1, with plane waves to 420 eV and PAW potentials, in the meta-GGA r²SCAN, the meta-GGA LAK and the GGA PBEsol, each self-consistent. A binding energy is the total energy with one core electron taken from one atom, less the ground state's, with the atoms held. The valence electrons relax about the hole. The hole is spherical and has no spin, and the other core electrons are frozen, so there are no multiplets, spin–orbit splittings, satellites or widths. The structures were relaxed beforehand in our DFT code's r²SCAN. The runs have the one k-point (¼, ¼, 0), 0.2 eV of Gaussian smearing and no spin. The electron goes to the Fermi level, so the cell stays neutral. The hole's periodic images are removed by this study's own model of a Gaussian charge between grounded plates, with the oxide's calculated optical permittivity. The metal's electrons screen the hole, partly on its own atom, whose gain is counted in the bands within about 1 eV of the Fermi level. Holes are made only in the metal and within about 5.5 Å of it, since in so small a cell a further one and its images can pull the oxide's conduction band down to the Fermi level. The defect has the lowest form that a search found near its site, from starts that were built by rule or proposed by learned potentials. It's named as it was built, and its bonds show what it became. Only a few of the added and near atoms have a hole. Most near ones were picked for a bond to an added atom or for the largest change of their potential in our DFT code, so they aren't typical. The Fermi level sets its charge. Its own images are removed by that model too, with the static permittivity and a charge that is fitted to the far atoms' levels. The PAW files are La, Mo_sv, O and Si_GW. Where mixing didn't settle, a run went on by direct minimisation, and any error from FEXCP is that first try's.", "known_errors": "Against measurements, this study's HSE06 values (r²SCAN's at metals) were off on average by 0.32 eV (28.4%) in 55 shifts of atoms at interfaces or defects (with the right sign in 50 of the 51 of 0.3 eV or more), 0.33 eV (12.1%) in 16 shifts between layers (with the right sign in 16 of the 16 of 0.3 eV or more) and 0.42 eV (42% of a typical shift of 1 eV) in 38 lines counted from another element's or from a metal's Fermi level. Our marks are 25% with nine right signs in ten for each of the first two groups, and 0.5 eV for the third. By those, the first misses. Without GeO₂'s values, whose miss led us to change Ge's PAW file, the first group was 0.29 eV (26.6%) off, and the first misses. 49 more measured values have no calculated one. A measured peak's assignment to a bonding is itself often inferred, and some were measured on another shell, as Ga's and Ge's 3d. Of the shifts in the first two groups, O's 12 were 0.50 eV (32.1%) off. As a test of the frozen core, HSE06's shifts between gas molecules were set against all-electron ΔSCF in PySCF: Mo 3d was, in one shift, 0.33 eV (7%) too large; O 1s was, on average over 15 shifts, 0.02 eV (1%) off. The oxide's binding energies include this model's interface dipole, and are probably too high: against 18 measurements, such stacks' barriers for electrons in our DFT code's HSE06 were 0.8 eV off on average (25%) with oxidised interfaces and 1.3 eV (42%) with stoichiometric ones, mostly too low. In r²SCAN, in two stacks on Ru, a 4 × 4 mesh of k-points lowered the metal's line by 0.12 to 0.13 eV, which can be most of a metal atom's shift, and six of the oxide's by up to 0.06 eV (6% of a shift of 1 eV). In four stacks, twice the area moved eight of the oxide's lines by −0.07 to +0.12 eV. It raised most those whose hole draws part of an electron into the oxide, as happens where the barrier is low. ", "notes": ["With the defect, La211 lies 1.5 Å from the site of Mo78, on which it was put; 4 bonds beyond the defect's own atoms have formed or broken, so the changes include a rearrangement of the stack.", "No hole was made on La, as in tests that pulled its empty 4f shell under the filled levels, and didn't converge."], "conventions": "A shift is positive where the binding energy is higher, and counts from a layer's mean line in the clean stack: Mo 3d from that of the electrode and O 1s from that of the amorphous SiO₂. A mean line is that of the layer's regular inner atoms, with their mean initial state and the mean screening of up to three of them. In the oxide they are those 3 to 5.5 Å from the metal, which screens them more than it would a thick film, and so unevenly that this zero is uncertain by a few tenths of an eV. A shift's initial-state part is that of the core's Kohn–Sham level in the ground state, and its final-state part is the rest, which comes from how the hole is screened. Each binding energy is calculated as a difference from the same line in a gas, and put on an absolute scale by the measured Mo 3d₅/₂ at 233.9 eV in Mo(C₅H₅)₂H₂ (as given in Wiebelhaus, Inorg. Chem.) and O 1s at 539.9 eV in H₂O (as given in Huang, J. Chem. Theory Comput., 20, 7990, 2024). A shift uses no measured value. Bader charges are our DFT code's, in r²SCAN, without the hole. Atoms keep their numbers in the clean stack. A depth counts from the plane that divides two layers, which an interface's own atoms can lie on either side of. Added atoms follow the last. A change is an atom's binding energy with the defect, less its own in the clean stack. Places in Å count from the defect's centre, with z across the layers.", "mean_lines_of_the_clean_stack": [{"line": "Mo 3d", "layer": "electrode", "inner_atoms": 16, "of_which_a_hole_counts_in_the_mean": 1, "shift_eV": "the zero", "Mo 3d₅/₂ binding energy from the Fermi level, eV": {"r²SCAN": 228.07, "LAK": 228.12, "PBEsol": 228.13}, "standard_deviation_of_their_initial_state_shifts_in_PBEsol_eV": 0.02}, {"line": "O 1s", "layer": "amorphous SiO₂", "inner_atoms": 30, "of_which_a_hole_counts_in_the_mean": 3, "shift_eV": "the zero", "O 1s binding energy from the Fermi level, eV": {"r²SCAN": 532.41, "LAK": 532.46, "PBEsol": 532.4}, "standard_deviation_of_their_initial_state_shifts_in_PBEsol_eV": 0.21, "part of the line that is screening by the other layers, in the continuum model, eV": -0.65}], "the_same_atoms_in_the_clean_stack": [{"atom": "Mo79", "place": "in the electrode's outer plane at interface 1", "bonds_angstrom": {"O193": 2.187, "Mo59": 2.664, "Mo80": 2.668, "Mo78": 2.72, "Mo72": 2.738, "Mo62": 2.756, "Mo75": 2.838, "Mo76": 3.076, "Mo55": 3.111, "Mo64": 3.164, "Mo74": 3.176}, "bader_charge": 0.23, "Mo 3d shift, eV": {"r²SCAN": -0.08, "LAK": -0.09, "PBEsol": -0.09}, "parts_of_PBEsol's_shift_eV": {"initial_state": 0.07, "final_state": -0.16}, "Mo 3d₅/₂ binding energy from the Fermi level, eV": {"r²SCAN": 227.99, "LAK": 228.03, "PBEsol": 228.03}}, {"atom": "O117", "place": "1.2 Å outside the electrode's outer plane at interface 1", "bonds_angstrom": {"Mo77": 1.998, "Mo78": 2.016, "Mo73": 2.095}, "bond_angles_degrees": [84, 94, 95], "bader_charge": -1.12, "O 1s shift, eV": {"r²SCAN": -2.21, "LAK": -2.41, "PBEsol": -1.93}, "parts_of_PBEsol's_shift_eV": {"initial_state": 0.42, "final_state": -2.35}, "O 1s binding energy from the Fermi level, eV": {"r²SCAN": 530.19, "LAK": 530.04, "PBEsol": 530.47}}, {"atom": "O104", "place": "3.8 Å into the amorphous SiO₂ from the electrode's outer plane at interface 1", "bonds_angstrom": {"Si114": 1.59, "Si96": 1.598}, "bond_angles_degrees": [145], "bader_charge": -1.69, "O 1s shift, eV": {"r²SCAN": 0.01, "LAK": 0.03, "PBEsol": 0.02}, "parts_of_PBEsol's_shift_eV": {"initial_state": -0.3, "final_state": 0.32}, "O 1s binding energy from the Fermi level, eV": {"r²SCAN": 532.42, "LAK": 532.48, "PBEsol": 532.42}, "its_gain_of_electrons_with_the_hole_in_r²SCAN": 0.0}], "with_the_defect": [{"place": "1.6 Å into the amorphous SiO₂ from the electrode's outer plane at interface 1", "new_bonds_angstrom": {"Mo7–O154": 2.27, "Mo11–O122": 2.53, "Mo74–La211": 3.05, "Mo76–O193": 2.47, "Mo79–La211": 3.1, "O104–La211": 2.91, "O117–La211": 2.21, "O163–La211": 2.88, "O165–La211": 2.5, "O191–La211": 2.75}, "broken_bonds_angstrom": {"Mo73–O110": 2.91}, "atoms_with_a_hole": [{"atom": "Mo79", "which": "bonded to the added La", "place": "in the electrode's outer plane at interface 1", "bonds_angstrom": {"O193": 2.364, "Mo59": 2.515, "Mo72": 2.614, "Mo62": 2.679, "Mo80": 2.741, "Mo75": 2.803, "Mo76": 3.006, "Mo55": 3.017, "Mo64": 3.053, "La211": 3.102}, "bader_charge": -0.05, "Mo 3d shift, eV": {"r²SCAN": -0.5, "LAK": -0.52, "PBEsol": -0.47}, "parts_of_PBEsol's_shift_eV": {"initial_state": -0.33, "final_state": -0.14}, "Mo 3d₅/₂ binding energy from the Fermi level, eV": {"r²SCAN": 227.57, "LAK": 227.6, "PBEsol": 227.66}, "change_eV": {"r²SCAN": -0.42, "LAK": -0.44, "PBEsol": -0.37}, "parts_of_PBEsol's_change_eV": {"initial_state": -0.4, "final_state": 0.03}}, {"atom": "O117", "which": "bonded to the added La", "place": "1.3 Å outside the electrode's outer plane at interface 1", "bonds_angstrom": {"Mo77": 1.968, "Mo73": 2.084, "La211": 2.205}, "bond_angles_degrees": [87, 106, 118], "bader_charge": -1.2, "O 1s shift, eV": {"r²SCAN": -2.34, "LAK": -2.51, "PBEsol": -2.09}, "parts_of_PBEsol's_shift_eV": {"initial_state": 0.06, "final_state": -2.15}, "O 1s binding energy from the Fermi level, eV": {"r²SCAN": 530.06, "LAK": 529.95, "PBEsol": 530.31}, "change_eV": {"r²SCAN": -0.13, "LAK": -0.09, "PBEsol": -0.16}, "parts_of_PBEsol's_change_eV": {"initial_state": -0.36, "final_state": 0.2}}, {"atom": "O104", "which": "bonded to the added La", "place": "3.8 Å into the amorphous SiO₂ from the electrode's outer plane at interface 1", "bonds_angstrom": {"Si114": 1.62, "Si96": 1.623, "La211": 2.913}, "bond_angles_degrees": [86, 115, 149], "bader_charge": -1.69, "O 1s shift, eV": {"r²SCAN": 0.68, "LAK": 0.7, "PBEsol": 0.62}, "parts_of_PBEsol's_shift_eV": {"initial_state": 0.63, "final_state": -0.01}, "O 1s binding energy from the Fermi level, eV": {"r²SCAN": 533.08, "LAK": 533.15, "PBEsol": 533.02}, "its_gain_of_electrons_with_the_hole_in_r²SCAN": 0.0, "change_eV": {"r²SCAN": 0.66, "LAK": 0.67, "PBEsol": 0.6}, "parts_of_PBEsol's_change_eV": {"initial_state": 0.93, "final_state": -0.33}}], "near_atoms_angstrom": {"La211": [0.0, 0.0, 0.0], "O117": [2.19, 0.1, -0.27], "O165": [-0.79, -2.36, 0.23], "O191": [-2.05, 0.91, 1.6], "O163": [0.29, 2.24, 1.78], "O104": [0.69, -1.78, 2.2], "Mo74": [0.07, 2.49, -1.75], "Mo79": [-2.57, 0.37, -1.7], "Si114": [-0.7, -2.54, 1.86], "O185": [1.93, 0.35, 2.7], "Mo73": [2.54, 1.69, -1.58], "Mo80": [-2.1, -2.33, -1.55], "Si167": [1.83, 1.92, 2.3], "O152": [-1.79, -1.59, 2.6], "Mo67": [0.49, -3.21, -1.49], "Mo77": [2.99, -1.07, -1.63], "O207": [-0.99, 3.5, -0.15]}, "PBEsol's initial-state changes of the near atoms' lines, with no hole, eV": {"O117 1s": -0.36, "O165 1s": -0.01, "O191 1s": 0.77, "O163 1s": 0.65, "O104 1s": 0.93, "Mo74 3d": -0.29, "Mo79 3d": -0.4, "Si114 2p": 0.44, "O185 1s": 0.48, "Mo73 3d": -0.26, "Mo80 3d": -0.07, "Si167 2p": 0.22, "O152 1s": 0.47, "Mo67 3d": -0.05, "Mo77 3d": -0.02, "O207 1s": 0.11}}], "agreement_of_the_functionals_on_the_changes": {"margin": 0.1, "all methods": {"on_each_atom's_sign": {"agree": 2, "disagree": 0, "too_close_to_tell": 1}, "on_each_pair's_order": {"agree": 3, "disagree": 0}}, "LAK against r²SCAN": {"on_each_atom's_sign": {"agree": 2, "disagree": 0, "too_close_to_tell": 1}, "on_each_pair's_order": {"agree": 3, "disagree": 0}, "mean_difference": 0.01, "mean_absolute_difference_as_percent_of_the_mean_size": 5.8, "mean_absolute_difference_in_changes_between_atoms_as_percent_of_their_mean_size": 5.6}, "PBEsol against r²SCAN": {"on_each_atom's_sign": {"agree": 3, "disagree": 0}, "on_each_pair's_order": {"agree": 3, "disagree": 0}, "mean_difference": -0.0133, "mean_absolute_difference_as_percent_of_the_mean_size": 11.6, "mean_absolute_difference_in_changes_between_atoms_as_percent_of_their_mean_size": 10.2}}, "median minutes for one hole on 32 CPUs, with each functional starting from the last one's orbitals": {"PBEsol": 8.2, "r²SCAN": 4.7, "LAK": 4.2}, "run_times": ["single points of the ground state in VASP, in PBEsol, then r²SCAN, then LAK, 2 runs (210 atoms): 1,301 to 1,934 s each on 32 vCPUs (AMD EPYC, Intel Xeon).", "single points with a core hole in VASP, in PBEsol, then r²SCAN, then LAK, 10 runs (210 atoms): 785 to 1,585 s each on 32 vCPUs (AMD EPYC, Intel Xeon)."]}